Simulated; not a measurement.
{"material": "amorphous In₅₀Hf₂₆Zr₂₄ oxide", "nominal_atomic_percent": {"Hf": 9.45, "In": 18.18, "O": 63.64, "Zr": 8.73}, "how_its_cells_were_made": "The learned potential PET-MAD-S 1.6 cooled 6 melts of about 99 atoms (starting temperature 4100 to 4500 K) at 91 to 99 K/ps, with its pressure corrected to DFT's, to 45% of their starting temperature, and then to 300 K in a few ps. VASP, in r²SCAN+rVV10 without spin, then relaxed each glass's atoms and volume at 0 K. Springs kept the hot anions from pairing. So fast a quench leaves more disorder than a real glass has, and the composition may really crystallise or unmix.", "cell": "Number 2 of 6. One cell's values scatter about the glass's.", "atoms_in_the_cell": {"Hf": 10, "In": 18, "O": 63, "Zr": 8}, "structure": {"method": "A learned potential's quench, last relaxed in r²SCAN+rVV10 by our DFT code.", "cubic_cell_side_angstrom": 10.87, "positions_angstrom": {"Hf": [[0.44, 10.71, 1.65], [10.81, 8.11, 6.73], [9.46, 2.87, 5.59], [0.52, 5.6, 4.58], [5.81, 1.78, 0.33], [3.76, 3.18, 8.42], [2.95, 0.64, 10.42], [2.33, 2.64, 2.39], [7.08, 8.27, 7.45], [5.53, 3.21, 3.48]], "In": [[4.18, 10.37, 2.28], [1.54, 8.46, 10.41], [8.84, 7.71, 10.46], [2.7, 7.75, 3.88], [5.78, 5.58, 9.42], [5.56, 8.58, 0.01], [8.23, 0.67, 2.82], [8.45, 0.1, 6.54], [0.85, 0.81, 7.75], [7.58, 5.38, 5.01], [9.39, 7.89, 3.09], [0.07, 5.62, 0.92], [6.74, 2.81, 7.04], [4.61, 0.33, 5.96], [3.3, 5.3, 0.75], [0.21, 2.77, 10.33], [4.45, 6.09, 5.98], [1.11, 10.43, 4.74]], "O": [[9.01, 7.42, 7.7], [3.49, 6.67, 2.27], [3.61, 4.84, 9.59], [3.47, 6.71, 7.64], [6.32, 3.69, 10.76], [4.22, 3.94, 2.06], [10.78, 9.54, 3.18], [2.42, 6.09, 5.04], [1.82, 8.69, 5.99], [4.94, 9.28, 6.97], [8.93, 6.56, 1.39], [7.09, 3.22, 4.94], [5.46, 8.55, 2.16], [9.09, 1.17, 4.61], [0.29, 5.97, 6.91], [2.39, 0.66, 6.05], [1.18, 1.1, 3.18], [5.24, 5.03, 4.42], [4.52, 1.78, 9.63], [2.49, 4.2, 7.12], [4.21, 2.33, 6.65], [7.61, 9.22, 5.72], [2.23, 10.39, 8.8], [10.55, 10.22, 6.54], [8.23, 9.86, 8.37], [6.57, 1.82, 2.28], [1.23, 7.86, 8.38], [3.73, 2.35, 4.05], [3.65, 8.42, 9.79], [0.43, 2.38, 6.24], [10.36, 6.54, 9.89], [2.7, 9.71, 3.53], [1.47, 3.78, 4.03], [4.94, 10.6, 0.26], [3.77, 1.47, 1.44], [4.79, 7.62, 4.46], [7.93, 5.56, 9.69], [8.48, 4.49, 6.81], [2.23, 9.98, 0.82], [5.53, 4.24, 7.86], [7.64, 9.22, 0.09], [1.54, 4.04, 1.09], [0.46, 6.51, 2.8], [9.61, 4.58, 4.47], [7.39, 1.18, 10.31], [1.81, 6.4, 10.64], [6.84, 4.66, 2.54], [7.36, 7.03, 3.7], [10.52, 9.3, 0.1], [10.36, 1.03, 9.33], [8.73, 2.06, 7.26], [0.24, 4.32, 8.93], [9.53, 0.69, 1.22], [5.37, 10.71, 4.06], [5.72, 6.29, 0.6], [9.61, 3.87, 0.6], [10.21, 7.38, 4.98], [1.37, 1.5, 0.66], [7.97, 9.52, 2.98], [2.07, 2.13, 9.07], [6.46, 0.81, 6.7], [6.2, 7.62, 9.11], [6.52, 6.62, 6.46]], "Zr": [[9.47, 5.44, 8.28], [3.22, 8.74, 7.84], [1.75, 5.77, 8.48], [2.38, 2.78, 5.61], [8.82, 10.77, 10.13], [7.8, 4.73, 0.78], [6.41, 8.94, 4.13], [5.46, 6.38, 2.69]]}}, "density": {"method": "The volume that VASP's r²SCAN+rVV10 gave after the learned potential's quench.", "known_error": "It was 4% from the measured density (root mean square) in 45 oxide glasses and dense films.", "g_per_cm3": 7.23}, "thermal_conductivity": {"method": "Calculated by the harmonic theory of Allen and Feldman, in r²SCAN+rVV10 without spin, by our plane-wave PAW DFT code. That relaxed the cell's atoms again at its volume, to 0.003 eV/Å, and found its force constants by perturbation theory, at 500 eV and Γ. They were interpolated to 4×4×4 wavevectors, with the long-ranged forces of the Born charges. A mode's diffusivity sums its couplings to the others by the heat flux, and we gave that sum's delta function a Gaussian's standard deviation of 1 meV, which is four spacings of the lower half of the modes. The modes have Bose–Einstein statistics, and the structure is frozen at every temperature. Anharmonicity, the long free paths of sound waves, any electrons' heat and a film's interfaces are left out.", "known_error": "It usually reads low, and it failed its check on films. For about 55 bulk oxide glasses at room temperature, it gave a median 0.8 of the measured value, and 0.65 to 1.1 for eight in ten. About a quarter of those were measured as diffusivities, which we multiplied by our own heat capacities. For 19 oxide and nitride films the median was 0.8 too, but that range was 0.5 to 1.6, and it predicted the changes between one laboratory's films no better than assuming none. In–Zn and In–Ga–Zn oxides read 0.45 to 0.75, and no oxide of Hf or Zr could be checked. Other temperatures are nearly unchecked, and the cold values can be much lower still, as Si₃N₄'s was at 100 K.", "at_300_k_w_per_m_k": 0.872, "along_x_y_and_z_at_300_k_w_per_m_k": [0.87, 0.881, 0.866], "by_temperature_w_per_m_k": {"100 K": 0.455, "150 K": 0.617, "200 K": 0.733, "250 K": 0.815, "300 K": 0.872, "400 K": 0.942, "500 K": 0.98, "600 K": 1.0}}, "dielectric_response": {"method": "Perturbation theory in r²SCAN+rVV10 by our DFT code, on a shifted 2×2×2 mesh, with the ions' part from the harmonic modes at Γ. One soft mode can dominate that part in a cell.", "known_error": "These weren't themselves checked against measurements. In 356 oxide cells both constants were a median 2% above those of a method in VASP, whose static constant erred by about 25% against measured oxides. That one was 1.6 to 1.8 times too high for five of nine films with much La or Zr, and only 0.4 to 0.6 of the four highest measured constants, those of Nb₂O₅, SrTa₂O₆, LaLuO₃ and a bismuth borate.", "electronic_dielectric_constant": 4.4, "static_dielectric_constant": 23.8, "mean_born_charges_e": {"Hf": 5.01, "In": 3.41, "O": -2.41, "Zr": 5.03}}, "run_times": ["r²SCAN+rVV10 relaxation, perturbation theory with a field and Allen–Feldman sums in our DFT code (99 atoms): 774 s on 16 vCPUs (AMD EPYC)."]}